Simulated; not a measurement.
{"formula": "Ca2Pt2Si", "space_group": "Fdd2", "property": "relaxed structure and formation energy", "method": {"name": "r²SCAN", "program": "our DFT code", "known_error": "On alloys and other crystals with few anions or none in our tests, it missed measured formation enthalpies by 0.05 eV per atom and volumes by 1.5% on average. Its competing phases and elements may have used any of our builds. Put on one zero, their energies agreed within 0.13 meV per atom in nine of ten, but about one magnetic run in fifty ended in another state."}, "notes": ["A learned potential took the relaxation's first steps, and DFT finished it. No distortion of lower symmetry was looked for, except any that an order of spins or orbitals brings, so the crystal may be unstable against one.", "The values with spin–orbit coupling rest on a further run, with no atom moved. All the others leave it out. In our tests on six compounds, our DFT code and VASP differed by 0.01 eV per atom on average in the coupling's effect on the formation energy.", "The hull is built from a list of measured and predicted phases of these elements, in the same method. Most of those were relaxed by a learned potential and then loosely by DFT, which in a few left the potential's cell as it was.", "In our tests the cohesive energies of 22 transition metals missed by 0.4 eV per atom on average, and a compound carries its elements' errors in proportion.", "The states at the Fermi level are averaged over about 0.1 eV.", "The formation energy is relative to fcc Ca, fcc Pt and diamond Si."], "caution": "Some of these results are doubtful; see the notes after them.", "structure": {"cell": {"a": 9.749, "b": 15.252, "c": 5.632}, "sites": [["Ca", "16b", 0.0826, 0.2036, 0], ["Pt", "16b", 0.0928, 0.1283, 0.4974], ["Si", "8a", 0, 0, 0.2968]], "relaxed_in": "r²SCAN", "before_relaxation": {"source": "a calculated one, made by putting other elements into a structure from the Materials Project or the Crystallography Open Database and relaxing it with the learned potential PET-OMat", "space_group": "Fdd2", "cell": {"a": 9.824, "b": 15.363, "c": 5.635}, "sites": [["Ca", "16b", 0.0834, 0.2035, 0], ["Pt", "16b", 0.0928, 0.1287, 0.4958], ["Si", "8a", 0, 0, 0.2955]]}}, "values": {"formation_energy_eV_per_atom": -1.088, "energy_above_hull_meV_per_atom": 0, "cohesive_energy_eV_per_atom": 5.13, "band_gap_eV": 0.0, "states_at_fermi_level_per_eV_per_atom": 0.35, "unenhanced_sommerfeld_coefficient_mJ_per_K2_per_mol_of_atoms": 0.81, "density_g_per_cm3": 7.91, "volume_Å3_per_atom": 20.93, "magnetic_order": "none", "formation_energy_with_spin_orbit_eV_per_atom": -1.065, "band_gap_with_spin_orbit_eV": 0.0, "states_at_fermi_level_with_spin_orbit_per_eV_per_atom": 0.32, "dimensions_of_bonding": 3, "is_polar": true, "nearest_neighbours_Å": {"Pt–Si": 2.42, "Ca–Pt": 2.99}, "neighbours": {"Ca": "6 Pt at 2.99 to 3.17 Å, 4 Si at 3.11 to 3.62 Å and 5 Ca (2 at 3.54, 1 at 3.56 and 2 at 3.70 Å)", "Pt": "2 Si at 2.42 and 2.43 Å (155° apart), 2 Pt at 2.82 Å and 6 Ca at 2.99 to 3.17 Å", "Si": "4 Pt (2 at 2.42 and 2 at 2.43 Å) and 8 Ca at 3.11 to 3.62 Å [distorted icosahedron]"}, "lowest_mixture_of_other_formulas": [{"formula": "Ca3Pt3Si2", "space_group": "Pnma", "share_of_atoms": 0.8, "formation_energy_eV_per_atom": -1.094, "structure_is_from": "Alexandria"}, {"formula": "CaPt", "space_group": "P6_3/mmc", "share_of_atoms": 0.2, "formation_energy_eV_per_atom": -0.971, "structure_is_by_analogy": true}], "energy_above_that_mixture_meV_per_atom": -19}, "notes_on_the_results": {"notes": ["Learned potentials relaxed some other structures of this formula and put them higher, and DFT didn't calculate them, so one may still be lower. The nearest is in space group C2/c, and is estimated to lie about 5 meV per atom higher.", "The relaxed crystal is itself among the listed phases, one built by analogy with a form of Ca₂Pd₂Ge.", "No lower state came from starting with parallel spins."]}, "run_times": {"relaxation_and_ground_state": ["Our DFT code, r²SCAN single point, 3 runs (10 atoms): from 10 s (48 k-points, spin-polarised) to 29 s (448 k-points) on 4 vCPUs, summing to 66 s.", "Our DFT code, r²SCAN single point, 2 runs (10 atoms, 189 k-points, light settings): 4 s and 8 s (spin-polarised) on 16 vCPUs (AMD EPYC).", "Our DFT code, r²SCAN relaxation (10 atoms, 192 k-points, 4 steps): 28 s on 4 vCPUs (Intel Xeon 6975P-C).", "Our DFT code, r²SCAN single point with band energies (10 atoms, 245 k-points, bands at 198 k-points): 2.1 min on 4 vCPUs (Intel Xeon Platinum 8259CL).", "Our DFT code, r²SCAN single point with density of states (10 atoms, 5×5×5 k-mesh, 10×10×10 k-mesh for the density of states): 40 s on 4 vCPUs (Intel Xeon 6975P-C).", "Our DFT code, r²SCAN+SOC single point with density of states (10 atoms, 5×5×5 k-mesh, 10×10×10 k-mesh for the density of states): 2.2 min on 4 vCPUs (Intel Xeon 6975P-C).", "Together these used 29 vCPU-minutes."]}}